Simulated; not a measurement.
{"material": "amorphous Al₄₇Hf₃₅Si₁₈ oxide", "nominal_atomic_percent": {"Al": 17.0, "Hf": 12.66, "O": 63.83, "Si": 6.51}, "how_its_cells_were_made": "The learned potential PET-MAD-S 1.6 cooled 6 melts of about 99 atoms (starting temperature 4000 to 4400 K) at 89 to 98 K/ps, with its pressure corrected to DFT's, to 45% of their starting temperature, and then to 300 K in a few ps. VASP, in r²SCAN+rVV10 without spin, then relaxed each glass's atoms and volume at 0 K. Springs kept the hot anions from pairing. So fast a quench leaves more disorder than a real glass has, and the composition may really crystallise or unmix.", "cell": "Number 4 of 6. One cell's values scatter about the glass's.", "atoms_in_the_cell": {"Al": 18, "Hf": 12, "O": 65, "Si": 7}, "structure": {"method": "A learned potential's quench, last relaxed in r²SCAN+rVV10 by our DFT code.", "cubic_cell_side_angstrom": 10.633, "positions_angstrom": {"Al": [[4.37, 8.09, 3.93], [0.43, 8.82, 6.9], [0.75, 6.07, 7.97], [2.51, 5.49, 2.7], [7.65, 2.08, 7.23], [6.22, 2.02, 3.5], [0.2, 9.82, 3.97], [10.29, 4.43, 4.04], [7.62, 7.94, 4.55], [5.17, 4.59, 2.33], [6.37, 8.51, 1.18], [6.87, 4.38, 5.13], [10.42, 3.01, 8.83], [5.53, 9.13, 8.73], [6.5, 2.9, 0.57], [1.47, 6.97, 4.68], [3.84, 8.82, 0.93], [5.9, 7.23, 6.55]], "Hf": [[8.72, 5.47, 6.8], [6.49, 5.74, 9.74], [4.86, 0.1, 5.91], [2.17, 1.02, 8.44], [2.86, 5.79, 10.28], [8.36, 8.13, 8.26], [3.27, 0.67, 3.07], [9.32, 8.59, 1.12], [8.12, 0.54, 10.15], [8.05, 5.69, 2.24], [1.26, 1.57, 5.62], [1.01, 0.69, 0.89]], "O": [[4.6, 5.92, 9.51], [10.03, 4.02, 10.35], [1.57, 7.98, 8.09], [1.68, 10.11, 9.82], [7.13, 7.01, 0.64], [8.1, 2.21, 0.91], [3.34, 1.06, 6.67], [8.45, 9.45, 4.51], [4.95, 8.33, 2.25], [0.08, 9.26, 2.33], [4.17, 6.82, 6.68], [3.04, 2.24, 4.52], [6.07, 1.36, 10.28], [5.25, 9.03, 10.54], [8.86, 5.37, 4.64], [7.92, 2.11, 3.48], [3.8, 9.54, 4.71], [9.35, 9.58, 7.07], [9.8, 10.49, 0.17], [0.34, 3.11, 4.85], [9.76, 6.32, 1.23], [6.5, 5.48, 6.41], [10.13, 0.47, 5.11], [3.78, 4.49, 3.6], [3.76, 9.55, 8.57], [3.93, 5.54, 1.45], [9.45, 8.16, 9.84], [7.26, 9.84, 8.92], [10.1, 7.13, 7.25], [6.29, 7.5, 8.47], [2.92, 7.07, 3.65], [2.79, 9.95, 1.64], [1.23, 10.4, 7.06], [1.51, 5.07, 1.2], [8.08, 7.57, 2.88], [1.71, 6.11, 6.2], [8.15, 5.94, 8.66], [5.29, 0.65, 3.87], [5.47, 2.79, 2.07], [5.88, 7.64, 4.7], [6.5, 5.03, 3.48], [9.38, 3.99, 2.51], [0.87, 1.89, 9.91], [6.68, 4.67, 1.02], [0.93, 5.61, 3.67], [2.46, 5.28, 8.31], [6.04, 3.63, 9.54], [0.78, 6.16, 9.79], [7.61, 9.73, 1.15], [0.95, 2.33, 7.5], [10.32, 4.57, 7.74], [5.65, 9.23, 6.87], [1.62, 0.22, 4.01], [8.77, 1.96, 8.64], [10.3, 1.5, 2.22], [5.93, 1.77, 7.63], [7.58, 0.74, 6.1], [2.43, 1.82, 1.77], [7.82, 7.48, 6.27], [2.81, 7.84, 10.45], [5.57, 3.08, 4.87], [3.74, 2.12, 9.21], [0.6, 8.44, 5.09], [7.98, 3.51, 6.3], [3.63, 4.21, 6.25]], "Si": [[9.0, 2.38, 2.3], [0.07, 5.31, 0.35], [3.15, 5.63, 6.86], [5.31, 2.21, 9.05], [3.95, 3.5, 4.87], [2.42, 8.84, 9.14], [8.8, 10.41, 5.75]]}}, "density": {"method": "The volume that VASP's r²SCAN+rVV10 gave after the learned potential's quench.", "known_error": "It was 4% from the measured density (root mean square) in 45 oxide glasses and dense films.", "g_per_cm3": 5.34}, "thermal_conductivity": {"method": "Calculated by the harmonic theory of Allen and Feldman, in r²SCAN+rVV10 without spin, by our plane-wave PAW DFT code. That relaxed the cell's atoms again at its volume, to 0.003 eV/Å, and found its force constants by perturbation theory, at 500 eV and Γ. They were interpolated to 4×4×4 wavevectors, with the long-ranged forces of the Born charges. A mode's diffusivity sums its couplings to the others by the heat flux, and we gave that sum's delta function a Gaussian's standard deviation of 1.4 meV, which is four spacings of the lower half of the modes. The modes have Bose–Einstein statistics, and the structure is frozen at every temperature. Anharmonicity, the long free paths of sound waves, any electrons' heat and a film's interfaces are left out.", "known_error": "It usually reads low, and it failed its check on films. For about 55 bulk oxide glasses at room temperature, it gave a median 0.8 of the measured value, and 0.65 to 1.1 for eight in ten. About a quarter of those were measured as diffusivities, which we multiplied by our own heat capacities. For 19 oxide and nitride films the median was 0.8 too, but that range was 0.5 to 1.6, and it predicted the changes between one laboratory's films no better than assuming none. In–Zn and In–Ga–Zn oxides read 0.45 to 0.75, and no oxide of Hf or Zr could be checked. Other temperatures are nearly unchecked, and the cold values can be much lower still, as Si₃N₄'s was at 100 K.", "at_300_k_w_per_m_k": 0.886, "along_x_y_and_z_at_300_k_w_per_m_k": [0.936, 0.775, 0.948], "by_temperature_w_per_m_k": {"100 K": 0.376, "150 K": 0.56, "200 K": 0.702, "250 K": 0.808, "300 K": 0.886, "400 K": 0.988, "500 K": 1.05, "600 K": 1.08}}, "dielectric_response": {"method": "Perturbation theory in r²SCAN+rVV10 by our DFT code, on a shifted 2×2×2 mesh, with the ions' part from the harmonic modes at Γ. One soft mode can dominate that part in a cell.", "known_error": "These weren't themselves checked against measurements. In 356 oxide cells both constants were a median 2% above those of a method in VASP, whose static constant erred by about 25% against measured oxides. That one was 1.6 to 1.8 times too high for five of nine films with much La or Zr, and only 0.4 to 0.6 of the four highest measured constants, those of Nb₂O₅, SrTa₂O₆, LaLuO₃ and a bismuth borate.", "electronic_dielectric_constant": 3.24, "static_dielectric_constant": 11.7, "mean_born_charges_e": {"Al": 2.89, "Hf": 4.6, "O": -2.01, "Si": 3.35}}, "run_times": ["r²SCAN+rVV10 relaxation, perturbation theory with a field and Allen–Feldman sums in our DFT code (102 atoms): 599 s on 16 vCPUs (AMD EPYC)."]}